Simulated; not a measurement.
{"formula": "Pd5InSe", "space_group": "P4/mmm", "property": "surface energy and work function", "of": {"face": "(1 0 0)", "termination": "half a plane of Pd2In, with Pd3Se at 2.02 Å beneath it as cut"}, "method": {"name": "r²SCAN on a slab", "program": "dft", "known_error": "In our r²SCAN tests, work functions were 0.2 eV too low on average and up to 0.7 (37 faces of 16 crystals), and five elements' mean surface energies within 21% of measurement; compounds' are untested."}, "notes": ["The surface stress is rough: in our test on one face of a metal, it went from 0.8 to 1.9 N/m with the mesh and the thickness.", "The cut leaves half of one plane on each side, and a face that ends in a whole plane can have very different values.", "The cut breaks 24.5 Pd–Pd (2.82 to 3.13 Å), 14.0 Pd–In (2.82 to 2.86 Å) and 7.0 Pd–Se (2.56 Å) bonds per nm², for the two new faces together.", "The slab is bare and stoichiometric. A learned potential (PET-OMat) chose its cut and starting positions, from which r²SCAN relaxed it. A reconstruction may have been missed, and no other thickness was tried."], "values": {"surface_energy_J_per_m2": 1.13, "work_function_eV": 4.36, "tensile_surface_stress_averaged_over_directions_N_per_m": 0.9, "outer_atoms_move_out_from_slab_middle_A": {"Pd": -0.17, "In": -0.11}}, "structure": {"cell": {"a": 4.048, "c": 7.064}, "sites": [["Pd", "1a", 0, 0, 0], ["Pd", "4i", 0, 0.5, 0.2788], ["In", "1c", 0.5, 0.5, 0], ["Se", "1b", 0, 0, 0.5]], "relaxed_in": "r²SCAN", "starting_structure": "a calculated one from the Materials Project", "slab": {"atoms": 56, "thickness_A": 16.2, "surface_cell": {"a": 4.05, "b": 14.13, "gamma": 90.0}}}, "ground_state": {"method": "r²SCAN", "program": "dft", "energy_above_hull_meV_per_atom": 1, "magnetic_order": "none"}, "notes_on_the_results": {"notes": ["Another cut of this face gives 1.15 J/m², as the mean of its two sides."]}, "run_times": {"this_property": ["The learned potential PET-OMat, first guess at the structure, which DFT may not use (7 atoms): 12 s on 4 vCPUs (AMD EPYC).", "The learned potential PET-OMat, screening and relaxations of candidate slabs, 3 runs (at most 112 atoms): from 40 s (1 face) to 4.7 min (13 faces) on 16 vCPUs (AMD EPYC), summing to 6.1 min.", "r²SCAN relaxation in a fixed cell, 5 runs (cell with vacuum): from 33 s (28 atoms, 49 k-points, 5 steps) to 3.2 min (56 atoms, 25 k-points, 10 steps) on 16 vCPUs (AMD EPYC), summing to 8.0 min.", "r²SCAN single point, 8 runs: from 10 s (14 atoms, 10×10×10 k-mesh) to 1.9 min (28 atoms, 98 k-points, cell with vacuum) on 16 vCPUs (AMD EPYC), summing to 7.3 min.", "r²SCAN single point, 2 runs (7 atoms): 42 s (1,904 k-points) and 60 s (1,862 k-points) on 4 vCPUs (AMD EPYC).", "Together these used 5.8 vCPU-hours.", "These runs were for 5 cuts of its faces together."]}}